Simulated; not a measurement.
{"formula": "Au8Zn2Sn", "space_group": "C2/m", "property": "orbital make-up of the electronic states", "method": {"name": "r²SCAN, with Löwdin's projections of the states", "program": "our DFT code", "known_error": "In our tests on 61 crystals, our DFT code and VASP agreed within 0.05 eV on a centre and 1 point on a share nine times in ten, but another choice of orbitals often changes a share by 10 to 60% of itself, and typically moves a centre by 0.1 eV, or by 0.3 for an early metal's d and 0.7 for a metal's p."}, "notes": ["Our DFT code projects the states on free atoms' orbitals, made orthogonal by Löwdin's method, and our own script averages over energy, so counts and shares are approximate.", "A shell's centre is the mean energy of the middle 80% of its filled states, over all its element's atoms, and its marks are the means around their 10% and 90% points. Its count includes its share of the bonds, so a formally empty shell has one too.", "In our tests against measurement (in arXiv:1505.05245 and arXiv:2007.11150), r²SCAN put the d states of Zn and Cd 1.6 to 3.2 eV too high.", "Energies are from the Fermi level, and states are counted down to −12 eV, or −17 for Zn 3d, Sn 5s and Sn 5p. A shell may have gaps between its marks, so its centre is a mean and needn't be a level. Weight in a distant band can pull a mark far out, and the centre too.", "Densities of states are of both spins, and are converged to about 5%, except beside narrow peaks and in dips. Those at the Fermi level are averaged over about 0.1 eV, so beside a steep edge they take in its tail.", "These states are calculated without spin–orbit coupling, which would split Au 5d and Sn 5p."], "caution": "Some of these results are doubtful; see the notes after them.", "structure": {"cell": {"a": 15.04, "b": 3.985, "c": 6.727, "beta": 106.22}, "sites": [["Au", "4i", 0.1035, 0, 0.4705], ["Au", "4i", 0.1759, 0, 0.9331], ["Au", "4i", 0.3326, 0, 0.7523], ["Au", "4i", 0.4637, 0, 0.2769], ["Zn", "4i", 0.2895, 0, 0.33], ["Sn", "2a", 0, 0, 0]], "relaxed_in": "r²SCAN", "starting_structure": "a calculated one from the Alexandria database"}, "values": {"filled_shells": {"Au 5d": {"electrons_per_atom": 9.8, "centre_eV": -4.69, "lower_mark_eV": -6.6, "upper_mark_eV": -3.0}, "Zn 3d": {"electrons_per_atom": 10.0, "centre_eV": -7.79, "lower_mark_eV": -8.0, "upper_mark_eV": -6.5}, "Sn 5s": {"electrons_per_atom": 1.7, "centre_eV": -7.32, "lower_mark_eV": -10.2, "upper_mark_eV": -1.3}, "Sn 5p": {"electrons_per_atom": 2.9, "centre_eV": -4.11, "lower_mark_eV": -7.4, "upper_mark_eV": -0.6}}, "states_at_the_fermi_level_per_eV_per_atom": 0.23, "mean_states_per_eV_per_atom_in_ranges_from_the_fermi_level": {"−1.5 to 0 eV": 0.29, "−0.3 to 0 eV": 0.26, "0 to 0.3 eV": 0.24, "0 to 1.5 eV": 0.27}, "shares_at_the_fermi_level_percent": {"Au 5d": 19, "Sn 5p": 15, "Sn 5s": 4, "the rest": 61}, "states_at_the_fermi_level_per_eV_per_atom_of_its_element": {"Au 5d": 0.061, "Zn 3d": 0.005, "Sn 5s": 0.11, "Sn 5p": 0.4}}, "ground_state": {"method": "r²SCAN", "program": "our DFT code", "energy_above_hull_meV_per_atom": 32, "magnetic_order": "none"}, "notes_on_the_results": {"notes": ["Within 1.5 eV of the Fermi level the density of states, per eV and atom and averaged over about 0.1 eV, is highest (0.34) at the lower end of that range. Within 1.5 eV of the Fermi level it is lowest (0.23) at the Fermi level.", "The rest of the states lies in shells that aren't named, such as most elements' outer s, or in no orbital, as between the atoms. At the Fermi level it is so large that the named shells are a poor description. Most metals' empty p shells aren't projected on, so their neighbours' counts and shares take in part of that weight."]}, "run_times": {"this_property": ["Our DFT code, r²SCAN single point with density of states (11 atoms, 486 k-points, 2,890-point k-mesh for the density of states): 94 s on 16 vCPUs (Intel Xeon)."]}}